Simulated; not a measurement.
{"subject": "Segregation of P in place of Al to the coincidence interface of RuAl(110) with Ti-terminated TiN(111)", "series": ["Guests in place of Al at the coincidence interface of RuAl(110) with Ti-terminated TiN(111), in which the guest changes", "P in place of Al at the interfaces of RuAl (CsCl type), in which the other material or the faces that meet changes"], "method": "Plane-wave PAW r²SCAN, at a cutoff of 510 eV, with no spin–orbit coupling, zero-point energy or entropy. The periodic cell has 303 sites and one guest for every 1.64 nm² of the interface, 8.9 Å from its images. Its size is fixed, and its second interface, whose atoms are held, is 12.9 Å away across the RuAl. The learned potential PET-MAD proposed forms at the interface from 98 starts. r²SCAN relaxed 8 of those forms, mostly the likeliest to be lowest. The perfect crystal, in a cell of 128 sites, was searched likewise. Throughout, the perfect crystal included, the guest replaces one Al atom. It may prefer another sort of site, which isn't compared here. A guest beside a vacancy wasn't tried, and a large one may lie lower there. Nor was it tried on the sites of the TiN or inside that, where it may lie lower. Relaxations ran to 0.015 eV/Å, looser than the program's default, on 3 k-points with a Gaussian smearing of 0.25 eV. Each energy is a single point on 17 k-points, at a smearing of 0.15 eV, with a search for lower electronic states, extrapolated to no smearing. In those the program solves a few k-points and interpolates to the rest, which isn't its default, and the search's trials take a coarser mesh. The other cells' meshes are about as dense. The other methods are such single points on r²SCAN's lowest structures, scaled to their own volume of RuAl: PBEsol (480 eV, lengths × 0.9975) and RPBE (480 eV, lengths × 1.0131). Neighbours are an element's atoms up to 1.25 times as far as its nearest. A segregation energy is a form's energy less that of the guest's lowest form in the perfect crystal, so a negative one means that the interface binds it. Whether the guest would dissolve or precipitate isn't tested.", "known_errors": "In our tests on 6 cases at interfaces, twice the area moved the lowest segregation energy by 0.04 eV on average (8% of the mean size, and at most 0.11 eV), and the change in the work of separation by 0.07 eV on average (8% of the mean size, and at most 0.18 eV). Harder searches on other potentials found a form over 0.05 eV lower, in the bulk or at the interface, in none of 20 random cases, and on the faces in 4 of 20. None of those tests had a compound wire or SiO2. ", "lab_check": "Too few measurements could be compared to pass or fail our segregation energies at interfaces. Against the only one, a loosely measured enthalpy at Al's interface with Al₂O₃, r²SCAN bound the guest too weakly, by 57% of the measured size.", "clean_interface": {"method": "r²SCAN", "surface_cells_of_wire_and_partner": [13, 21], "angle_between_their_shortest_lattice_vectors_deg": 11.3, "wire_strain_percent": 0, "partner_principal_strains_percent": [1.7, -1.2], "wire_thickness_A": 12.9, "partner_thickness_A": 9.5, "wire_atoms_in_a_full_layer": 26, "wire_atoms_added_at_the_interface": 0, "wires_outer_layers": [{"atoms": 26, "spacing_from_the_partners_first_layer_A": 2.29}], "pairs_across_the_interface": {"Al-N": {"shortest_A": 3.57}, "Al-Ti": {"shortest_A": 2.63, "within_3.37_A": {"pairs_per_nm2": 20.8, "mean_A": 2.97}}, "Ru-N": {"shortest_A": 3.34}, "Ru-Ti": {"shortest_A": 2.37, "within_3.67_A": {"pairs_per_nm2": 28.1, "mean_A": 2.94}}}, "work_of_separation_J_m2": 4.7, "work_of_parting_one_layer_within_the_wire_J_m2": 4.18, "found_by": "learned potentials' searches over translations and the number of the wire's formula units, with the lowest forms relaxed in r²SCAN. The orientation and termination were chosen, and the interface was kept sharp."}, "in_the_perfect_crystal": [{"form": "in place of Al", "r²SCAN": {"site_without_the_guest": {"neighbours": "8 Ru at a mean 2.58 Å and 6 Al at a mean 2.98 Å", "Voronoi_volume_A3": 13.3}, "guest_to_neighbours_A": {"Ru": [2.48, 2.48, 2.48, 2.48, 2.48, 2.48, 2.48, 2.48], "Al": [3.07, 3.07, 3.07, 3.07, 3.07, 3.07]}, "guest_Voronoi_volume_A3": 12.3, "largest_move_of_the_host_A": 0.1, "guest_Bader_charge_e": -0.27}}], "at_the_interface": [{"form": "in place of Al, 1.5 Å from the plane", "such_places_per_nm2": 0.61, "r²SCAN": {"site_without_the_guest": {"neighbours": "6 Ru at a mean 2.52 Å, 1 Ti at a mean 2.63 Å and 4 Al at a mean 2.87 Å", "Voronoi_volume_A3": 13.4}, "guest_to_neighbours_A": {"Ru": [2.31, 2.32, 2.43, 2.45, 2.49, 2.51], "Ti": [2.5], "Al": [2.86, 2.89, 2.99, 3.01]}, "guest_Voronoi_volume_A3": 12.3, "largest_move_of_the_host_A": 0.13, "guest_Bader_charge_e": -0.54, "segregation_energy_eV": -0.71}}, {"form": "in place of Al, 1.4 Å from the plane", "such_places_per_nm2": 0.61, "r²SCAN": {"site_without_the_guest": {"neighbours": "6 Ru at a mean 2.54 Å, 2 Ti at a mean 3.00 Å and 4 Al at a mean 2.92 Å", "Voronoi_volume_A3": 14.1}, "guest_to_neighbours_A": {"Ru": [2.31, 2.32, 2.38, 2.38, 2.57, 2.57], "Ti": [2.61], "Al": [2.83, 2.88, 3.0, 3.11]}, "guest_Voronoi_volume_A3": 12.7, "largest_move_of_the_host_A": 0.26, "guest_Bader_charge_e": -0.51, "segregation_energy_eV": -0.44}}, {"form": "in place of Al, 1.4 Å from the plane", "such_places_per_nm2": 0.61, "r²SCAN": {"site_without_the_guest": {"neighbours": "6 Ru at a mean 2.55 Å, 2 Ti at a mean 3.00 Å and 4 Al at a mean 2.90 Å", "Voronoi_volume_A3": 14.2}, "guest_to_neighbours_A": {"Ru": [2.3, 2.33, 2.4, 2.41, 2.56, 2.59], "Ti": [2.58], "Al": [2.87, 2.87, 3.0, 3.03]}, "guest_Voronoi_volume_A3": 12.7, "largest_move_of_the_host_A": 0.29, "guest_Bader_charge_e": -0.51, "segregation_energy_eV": -0.38}}, {"form": "in place of Al, 1.2 Å from the plane", "such_places_per_nm2": 0.61, "r²SCAN": {"site_without_the_guest": {"neighbours": "6 Ru at a mean 2.56 Å, 3 Ti at a mean 2.96 Å and 4 Al at a mean 2.98 Å", "Voronoi_volume_A3": 14.2}, "guest_to_neighbours_A": {"Ru": [2.34, 2.37, 2.37, 2.39, 2.46, 2.76], "Ti": [2.81, 3.07, 3.17], "Al": [2.84, 2.93, 3.16, 3.18]}, "guest_Voronoi_volume_A3": 13.1, "largest_move_of_the_host_A": 0.21, "guest_Bader_charge_e": -0.49, "segregation_energy_eV": -0.15}}, {"form": "in place of Al, 1.3 Å from the plane", "such_places_per_nm2": 0.61, "r²SCAN": {"site_without_the_guest": {"neighbours": "6 Ru at a mean 2.58 Å, 3 Ti at a mean 3.04 Å and 4 Al at a mean 2.93 Å", "Voronoi_volume_A3": 14.3}, "guest_to_neighbours_A": {"Ru": [2.34, 2.35, 2.37, 2.38, 2.48, 2.82], "Ti": [2.68, 3.3], "Al": [2.79, 2.93, 3.03, 3.13]}, "guest_Voronoi_volume_A3": 13.1, "largest_move_of_the_host_A": 0.21, "guest_Bader_charge_e": -0.5, "segregation_energy_eV": -0.1}}, {"form": "in place of Al, 1.2 Å from the plane", "such_places_per_nm2": 0.61, "r²SCAN": {"site_without_the_guest": {"neighbours": "6 Ru at a mean 2.58 Å, 3 Ti at a mean 3.01 Å and 4 Al at a mean 2.97 Å", "Voronoi_volume_A3": 14.3}, "guest_to_neighbours_A": {"Ru": [2.34, 2.4, 2.45, 2.45, 2.48, 2.56], "Ti": [2.71, 3.09, 3.37], "Al": [2.84, 2.96, 3.14, 3.16]}, "guest_Voronoi_volume_A3": 13.1, "largest_move_of_the_host_A": 0.22, "guest_Bader_charge_e": -0.53, "segregation_energy_eV": -0.05}}, {"form": "in place of Al, 1.2 Å from the plane (the roomiest site)", "such_places_per_nm2": 0.61, "r²SCAN": {"site_without_the_guest": {"neighbours": "6 Ru at a mean 2.58 Å, 3 Ti at a mean 2.98 Å and 4 Al at a mean 2.98 Å", "Voronoi_volume_A3": 14.5}, "guest_to_neighbours_A": {"Ru": [2.34, 2.37, 2.39, 2.42, 2.57, 2.67], "Ti": [2.75, 3.04, 3.43], "Al": [2.87, 2.92, 3.13, 3.16]}, "guest_Voronoi_volume_A3": 13.4, "largest_move_of_the_host_A": 0.29, "guest_Bader_charge_e": -0.51, "segregation_energy_eV": -0.05}}, {"form": "in place of Al, 3.4 Å from the plane (the tightest site)", "such_places_per_nm2": 0.61, "r²SCAN": {"site_without_the_guest": {"neighbours": "8 Ru at a mean 2.60 Å and 6 Al at a mean 2.95 Å", "Voronoi_volume_A3": 13.3}, "guest_to_neighbours_A": {"Ru": [2.37, 2.4, 2.44, 2.45, 2.5, 2.51, 2.61, 2.87], "Al": [2.95, 2.98, 2.99, 3.01, 3.06, 3.14]}, "guest_Voronoi_volume_A3": 12.5, "largest_move_of_the_host_A": 0.13, "guest_Bader_charge_e": -0.28, "segregation_energy_eV": 0.4}}], "lowest_form": {"segregation_energy_eV": {"r²SCAN": -0.71, "PBEsol": -0.66, "RPBE": -0.69}, "agreement": "The methods agree on the sign. In r²SCAN, PBEsol and RPBE the interface binds the guest. They span 0.05 eV, or 7% of the largest."}, "cohesion": {"method": "The cell is parted between its two materials by 13 Å of vacuum, with a dipole correction, and relaxed. The change in the work of separation is the guest's energy on the faces less that in its lowest form at the interface (Rice and Wang's measure), so a positive one strengthens it and a negative one embrittles it. This is ideal brittle parting, with no plasticity, and it matters only as far as the guest gathers there. r²SCAN relaxed 3 of the potential's forms on the faces. The two materials stay joined at the cell's second interface.", "lab_check": "This sort missed its lab check, of the sign of a guest's effect on adhesion. With the guest in the lowest form that counted on either face, r²SCAN (in some cases r²SCAN+rVV10) had the right sign in 12 of 13 cases where it lowers a measured adhesion, and in 6 of 11 where it raises one (3 of 11 before we found values on oxides' faces unsound, and stopped counting them). With the guest kept on the wire's face those were 9 of 13 and 9 of 11. Most of the measurements are loose, and a bare face can be far more reactive than a real one.", "doubts": ["Some of these results are doubtful; see the notes after them."], "with_the_guest_on_the_face_of_the_wire": {"form": "in place of Al, 0.2 Å beneath the outermost plane of the face of RuAl", "r²SCAN": {"site_without_the_guest": {"neighbours": "6 Ru at a mean 2.57 Å and 4 Al at a mean 2.96 Å"}, "guest_to_neighbours_A": {"Ru": [2.38, 2.38, 2.43, 2.43, 2.45, 2.45], "Al": [2.89, 2.9, 3.08, 3.09]}, "largest_move_of_the_host_A": 0.16, "guest_Bader_charge_e": -0.34, "change_in_work_function_eV": -0.02, "segregation_energy_eV": -0.66}, "change_in_work_of_separation_eV_per_guest": {"r²SCAN": 0.05, "PBEsol": 0.11, "RPBE": 0.03}, "at_this_coverage": {"r²SCAN": {"J_m2": 0.0, "percent_of_the_clean_work": 0.1}}, "agreement": "In PBEsol it raises the work of separation of the interface. In r²SCAN and RPBE the value is within 0.05 eV of zero. They span 0.08 eV, or 73% of the largest."}, "with_the_guest_on_the_face_of_the_other_material": {"form": "1.8 Å beyond the outermost plane of the face of TiN, with one Al site left empty on the other face", "r²SCAN": {"site_without_the_guest": {"neighbours": "6 Ru at a mean 2.57 Å and 4 Al at a mean 2.96 Å"}, "guest_to_neighbours_A": {"Ti": [2.4, 2.4, 2.52], "N": [3.28, 3.41, 3.42]}, "largest_move_of_the_host_A": 0.22, "guest_Bader_charge_e": -1.33, "change_in_work_function_eV": 0.14, "segregation_energy_eV": 1.08}, "change_in_work_of_separation_eV_per_guest": {"r²SCAN": 1.79, "PBEsol": 2.39, "RPBE": 1.73}, "at_this_coverage": {"r²SCAN": {"J_m2": 0.18, "percent_of_the_clean_work": 3.7}}, "agreement": "The methods agree on the sign. In r²SCAN, PBEsol and RPBE it raises the work of this parting, which isn't the easiest. They span 0.66 eV, or 28% of the largest."}, "notes_on_the_results": {"doubts": ["In r²SCAN, PBEsol and RPBE, on the faces, the cell without the guest is magnetic, and the guest can change its moments.", "The clean RuAl parts more easily within itself, so this isn't where the joint would break, and its own atoms may also gain by staying on the other face."]}}, "structure": {"about": "The lowest form at the interface, relaxed in r²SCAN, in Å, from the guest outwards. The interface is normal to z.", "cell": [[-2.983, 8.436, 0.0], [-17.896, -4.218, 0.0], [0.049, 0.296, 22.402]], "atoms": "P 0.00 0.00 0.00; Ru -1.44 -0.05 -1.80; Ru 1.45 0.03 -1.81; Ru 1.23 2.07 0.38; Ru -1.24 -2.08 0.35; Ru 1.54 -1.91 0.43; Ti 0.03 -0.01 2.50; Ru -1.57 1.91 0.45; Al -0.04 2.15 -1.89; Al 0.05 -2.17 -1.90; Al 2.99 0.14 0.15; Al -3.00 -0.17 0.16; Ti -0.90 2.79 2.62; Ti 0.99 -2.82 2.61; Al 0.01 -0.02 -3.98; Ti -2.07 -2.22 2.58; Ti 2.13 2.20 2.60; Al -2.98 2.06 -1.79; Al 2.93 2.14 -1.79; Al 2.99 -2.09 -1.78; Ti -2.98 0.66 2.68; Al -2.92 -2.18 -1.80; N -0.33 -1.68 3.74; Ti 3.06 -0.69 2.67; N -1.27 1.12 3.76; N 1.71 0.51 3.73; Al -0.10 4.26 0.24; Al 0.09 -4.26 0.21; Ru 1.50 2.09 -3.92; Ru -1.50 2.08 -3.93; Ru 1.52 -2.12 -3.92; Ru -1.48 -2.13 -3.93; Ru -4.44 -0.08 -1.82; Ru 4.46 0.04 -1.80; Ru 1.46 4.23 -1.77; Ru 1.50 -4.23 -1.81; Ru 4.29 2.20 0.49; Ru -1.45 -4.27 -1.80; Ru -4.27 -2.28 0.47; Ru -4.44 2.00 0.50; Ru 4.44 -2.01 0.54; Al 2.99 -0.01 -3.94; Al -2.97 -0.03 -3.97; N 0.75 3.30 3.80; Al 2.82 4.27 0.30; N -3.33 -1.05 3.78; Al -2.82 -4.33 0.25; N 2.70 -2.32 3.78; Ti 0.39 1.62 4.94; Ti -1.63 -0.56 4.96; Ti 1.35 -1.16 4.96; Al 0.00 4.20 -3.94; Al 0.01 -4.24 -3.96; Ti -3.96 3.39 2.64; N -2.27 3.91 3.77; Al -5.88 -0.16 0.25; Ti -5.01 -1.63 2.65; N -2.32 -3.90 3.76; Ti 4.05 -3.45 2.63; Al 5.94 0.12 0.29; Ti 5.09 1.59 2.68; N -4.28 1.75 3.83; N 3.74 2.71 3.85; Ti -0.65 -3.37 4.94; N 4.69 -0.10 3.80; Ti -2.60 2.26 4.98; Ti 3.37 1.04 4.99; N 0.03 -0.03 6.20; Ru -1.48 -0.02 -6.08; Ru 1.51 -0.04 -6.07; Ru -4.46 2.07 -3.88; Ru 4.47 -2.11 -3.85; Ru 4.48 2.11 -3.85; Ru -4.45 -2.15 -3.87; Ru 4.43 4.24 -1.74; Al 0.02 2.07 -6.03; Ru -4.42 -4.30 -1.77; Al 0.01 -2.14 -6.05; Al 2.97 4.21 -3.89; Al -5.91 2.04 -1.72; Al -2.95 -4.25 -3.92; Al 5.94 -2.08 -1.69; Al -5.91 -2.19 -1.72; Al 5.94 2.14 -1.69; Ti -4.04 -4.42 2.70; Ti 4.09 4.39 2.72; Ti -5.96 1.28 2.66; Ti 6.01 -1.30 2.66; Ti -0.63 4.46 4.98; Ti -3.63 -2.75 4.99; Ti 2.37 3.85 5.02; Ti -4.63 0.07 5.01; Ti 4.36 -1.78 5.01; N -0.96 2.78 6.22; N -1.95 -2.24 6.22; N 1.03 -2.84 6.21; N 2.02 2.18 6.23; N -2.94 0.57 6.23; N 3.01 -0.63 6.23; Al 3.01 2.07 -5.99; Al -2.98 -2.12 -6.02; Al -2.98 2.09 -6.03; Al 3.00 -2.15 -6.01; Al 5.97 -0.01 -3.87; Al -5.95 -0.04 -3.91; Al 5.86 4.27 0.29; Al -5.81 -4.36 0.30; N -5.33 -3.28 3.82; N -6.30 -0.44 3.81; N 5.70 -2.93 3.82; Ru 1.51 4.17 -6.03; Ru 4.49 -0.04 -6.02; Ru -4.48 -0.01 -6.04; Ru -1.48 -4.23 -6.06; Ru 1.51 -4.25 -6.07; Ru -7.42 -0.06 -1.74; Ti -0.28 -1.70 7.44; Ru 7.46 0.02 -1.71; Ru -7.38 1.95 0.52; Ti -1.29 1.11 7.49; Ti 1.67 0.52 7.48; Ru -7.34 -2.21 0.57; Ru 7.41 -2.04 0.55; Ru 7.44 2.18 0.58; N 6.70 2.13 3.88; Ti -5.59 2.88 5.01; Ti 5.36 3.26 5.07; Ti 6.32 0.44 5.05; N -3.94 3.39 6.24; N -4.94 -1.63 6.26; N 4.01 -3.44 6.24; N 5.00 1.58 6.28; Ti 0.67 3.32 7.45; Al 0.03 -0.05 -8.20; Ti -3.27 -1.11 7.47; Al 5.97 4.21 -3.84; Al -5.94 -4.25 -3.86; Ti 2.69 -2.29 7.47; Ti -7.91 -1.02 2.66; Ti -7.02 -3.84 2.68; Ti 7.05 3.78 2.70; N 5.69 4.94 3.84; Ti 7.98 0.96 2.69; Ru 1.55 2.04 -8.14; Ru -1.46 2.08 -8.15; Ru 4.49 4.18 -5.96; Ru -1.51 -2.11 -8.16; N -7.28 2.35 3.86; Ti -6.60 -2.16 5.02; Ru 1.51 -2.17 -8.17; Ru -4.47 -4.22 -6.00; N 7.65 -0.71 3.87; Ru -7.43 2.08 -3.83; Ru 7.45 -2.12 -3.80; N -3.94 -4.44 6.26; Ru -7.44 -2.14 -3.82; Ru 7.47 2.10 -3.80; N 4.01 4.41 6.28; Al 5.96 -2.15 -5.91; Al 5.98 2.08 -5.93; Al -5.95 2.10 -5.97; Al -5.97 -2.12 -5.95; N -5.93 1.18 6.26; Al -3.00 0.01 -8.18; Al 3.02 -0.08 -8.18; Ru -7.42 -4.26 -1.72; Ru 7.45 4.21 -1.73; Ti -2.30 3.93 7.46; Ti -2.28 -3.91 7.50; Ti 3.66 2.73 7.49; N 6.00 -1.23 6.28; Ti -4.26 1.69 7.50; N -1.60 -0.57 8.65; N 1.36 -1.15 8.65; Ti 4.65 -0.07 7.52; N 0.34 1.65 8.68; Al -8.95 -0.03 0.28; Al 9.01 -0.03 0.32; Ti -5.61 -4.96 5.05; Ti -7.60 0.68 5.02; Al 0.05 4.15 -8.19; Ti 7.34 -2.38 5.04; Al 0.00 -4.24 -8.20; Al -8.91 2.05 -1.69; N -0.61 -3.39 8.67; Al -8.93 -2.14 -1.67; Al 8.94 -2.11 -1.68; N -2.62 2.22 8.69; N 3.32 1.07 8.70; Ru 4.52 2.04 -8.10; Ti -8.94 1.85 2.62; Ru -4.51 -2.07 -8.11; N -8.27 -2.68 3.85; Ru 4.51 -2.20 -8.09; Ti 8.97 -1.84 2.63; Ru -4.49 2.13 -8.13; Ru 7.46 -0.03 -5.95; Ru -7.45 0.00 -5.99; Al 3.05 4.13 -8.10; Al -3.02 -4.18 -8.16; Al -8.93 -0.02 -3.84; Al 8.96 -0.02 -3.83; N -0.67 4.46 8.64; Ti -5.25 -3.31 7.53; N 2.29 3.87 8.67; N -4.58 0.01 8.66; Ti -6.28 -0.51 7.51; N -3.55 -2.78 8.71; Ti 5.65 -2.89 7.53; N 4.32 -1.75 8.72; Ti 0.05 -0.01 9.89; N -7.28 -5.50 3.88; N -9.24 0.14 3.83; Al 5.98 -0.06 -8.09; Ti 8.33 2.66 5.06; Al -5.99 0.03 -8.15; N -6.93 -3.83 6.30; N 6.99 3.81 6.30; N -7.93 -1.02 6.29; N 7.99 0.99 6.31; Ti 1.94 2.20 9.80; Ti -1.86 -2.23 9.84; Ti -1.02 2.80 9.82; Ti 1.04 -2.81 9.83; Ti 6.66 2.12 7.54; Ti 3.01 -0.55 9.87; Ti -2.92 0.52 9.90; Al 0.13 2.02 -10.18; Al -0.05 -2.12 -10.20; Ru -7.45 -4.23 -5.94; Ti 7.32 5.47 5.03; Ru 7.48 4.20 -5.94; Ru -7.44 -6.35 -3.79; Ru -1.49 0.00 -10.41; Ru 1.55 -0.11 -10.43; Ti 9.29 -0.15 5.07; Ru -10.42 2.06 0.53; Ti 5.64 4.96 7.56; Ti -7.23 2.30 7.52; N 5.28 3.28 8.72; N -5.56 2.81 8.71; Ti 7.65 -0.69 7.54; Al -2.96 2.10 -10.16; N 6.32 0.47 8.74; Al -3.12 -2.01 -10.18; Al 3.15 2.00 -10.18; Al 3.03 -2.28 -10.17; Al 6.03 4.17 -8.03; Al -8.92 2.10 -5.89; Al -6.01 -4.18 -8.07; Al 8.96 -2.13 -5.86; Al -8.94 -2.12 -5.92; N -8.92 1.80 6.29; Ti -4.85 -1.64 9.82; N 8.98 -1.82 6.31; Ru 7.48 -2.18 -7.96; Ti 3.92 -3.45 9.84; Ti -3.95 3.39 9.86; N -6.56 -2.17 8.76; Ru 7.47 2.08 -8.05; Ti 4.96 1.59 9.90; Ru -7.47 -2.10 -8.06; Ru -7.47 2.15 -8.06; Ru 1.70 4.09 -10.37; Ru -4.53 0.11 -10.40; Ru -1.58 -4.16 -10.45; Ru 4.53 -0.17 -10.43; Ru 1.53 -4.33 -10.46; N -5.55 -5.01 8.73; Ti -3.87 -4.44 9.88; Ti -8.23 -2.70 7.58; Ti 3.90 4.38 9.91; Ti -5.90 1.09 9.87; N -7.59 0.62 8.69; Ti 5.95 -1.16 9.86; N 7.29 -2.36 8.78; Ti -7.24 -5.51 7.55; Al 6.08 -2.30 -10.01; Ti -9.27 0.11 7.54; Al 6.09 2.02 -10.11; Al -6.10 -2.03 -10.12; Al 8.92 -0.01 -8.02; Al -6.03 2.22 -10.13; Al -8.93 0.00 -8.07; Ru 4.72 4.13 -10.28; Ru -4.66 -4.11 -10.35; N 8.30 2.67 8.76; Ru -7.44 -6.32 -7.96; Ti -6.81 -3.84 9.93; N 7.31 5.46 8.75; Ti 6.92 3.80 9.91; Ru 7.40 -0.17 -10.31; Ti -7.91 -1.02 9.89; Ru -7.46 0.09 -10.38; Ti 8.03 0.97 9.92; N 9.35 -0.16 8.77; Ti -8.88 1.71 9.85; Ru -7.65 -4.20 -10.25; Ti 8.97 -1.84 9.89; Ru 7.58 4.29 -10.32; Al 8.98 -2.15 -9.88; Al -9.00 2.23 -10.00; Al -9.01 -2.10 -10.07"}, "run_times": ["relaxations with the learned potential PET-MAD, which propose the guest's sites, 3 runs (128 to 303 atoms): 49 to 532 s each on 16 vCPUs (AMD EPYC).", "r²SCAN relaxation, 2 runs (128 atoms): 93 to 128 s each on 8 vCPUs (AMD EPYC).", "r²SCAN single point, with a search for lower electronic states, in the DFT code, 12 runs (128 to 303 atoms): 37 to 230 s each on one H200.", "r²SCAN single point, with a search for lower electronic states, in the DFT code (128 atoms): 420 s on 16 vCPUs (Intel Xeon).", "PBEsol stresses of the perfect crystal, for its lattice, in the DFT code (2 atoms): 5 s on 16 vCPUs (AMD EPYC).", "PBEsol single point, with a search for lower electronic states, in the DFT code (128 atoms): 77 s on 16 vCPUs (AMD EPYC).", "PBEsol single point, with a search for lower electronic states, in the DFT code, 6 runs (128 to 303 atoms): 22 to 74 s each on one H200.", "RPBE stresses of the perfect crystal, for its lattice, in the DFT code (2 atoms): 5 s on 16 vCPUs (AMD EPYC).", "RPBE single point, with a search for lower electronic states, in the DFT code (128 atoms): 121 s on 16 vCPUs (AMD EPYC).", "RPBE single point, with a search for lower electronic states, in the DFT code, 3 runs (128 to 303 atoms): 24 to 60 s each on one H100.", "r²SCAN relaxation, 13 runs (303 atoms): 15 to 90 s each on one H200.", "r²SCAN relaxation, 2 runs (303 atoms): 395 to 450 s each on 16 vCPUs (AMD EPYC).", "RPBE single point, with a search for lower electronic states, in the DFT code, 3 runs (303 atoms): 37 to 69 s each on one H200.", "r²SCAN single point, with a search for lower electronic states, in the DFT code (303 atoms): 256 s on one H100."]}